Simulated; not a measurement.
{"formula": "BaCr2O4", "space_group": "Pmmn", "property": "phonon spectrum", "method": {"name": "harmonic phonons by finite displacements in r²SCAN+U", "program": "The DFT code for the forces and phonopy 4.13 for the interpolation, with our own scripts for the force constants and sums", "known_error": "In our tests of r²SCAN on magnetic insulators, mostly with a U, the highest optical frequency at Γ, without any longitudinal shift, was typically 1% from the measured one and at worst 35% (17 crystals), and the entropy, which lacks the spins' part, up to 22% too low (4)."}, "notes": ["The force constants are from frozen waves at 8 distinct wavevectors, on a superlattice that is at least 10 Å across. One 10.5 Å across wasn't run, since it might have passed our limits on one calculation's memory, time or number of runs.", "Its magnetic state has less symmetry than its space group, as has any distortion that comes with it, which can split modes, and where it makes two kinds of one named point, the softer is listed.", "The LO–TO splitting is from Born charges and ε∞ found by perturbation theory with PBEsol+U, on the crystal as relaxed in PBEsol+U, with a U of 2.8 eV on Cr, so the longitudinal modes and the highest frequency are less sure than the rest.", "The sums over the modes are given whether or not the crystal survives to each temperature, and leave out anharmonicity, thermal expansion and the spins' part.", "An instability between the calculated wavevectors could be missed, as could a weak one to a uniform strain.", "The Debye temperature is that of a Debye spectrum with the same mean frequency, and can lie far from the usual one, which rests on the sound waves.", "The dispersion's lines are in the reciprocal axes of the conventional cell, and run from Γ up to the wave that doubles the primitive cell. A point with * is interpolated, which is least sure for the lowest branches, and can make a real mode imaginary. At ζ = 0 the longitudinal modes have their shift for that direction.", "Wavevectors q are in the reciprocal axes of the conventional cell.", "The remaining notes are on the crystal's structure and ground state.", "In our tests on oxides, the gap in r²SCAN with a U missed measured ones by 0.5 eV on average, and was about as often too wide as too narrow.", "r²SCAN+U can choose the wrong magnetic order, or give one to a crystal that really has none."], "caution": "The crystal's structure or ground state is in some doubt; see the notes after the results.", "structure": {"origin_choice": 2, "cell": {"a": 5.926, "b": 12.321, "c": 5.171}, "sites": [["Ba", "2a", 0.25, 0.25, 0.1323], ["Ba", "2b", 0.25, 0.75, 0.4437], ["Cr", "4c", 0, 0, 0], ["Cr", "4e", 0.25, 0.0052, 0.5022], ["O", "4e", 0.25, 0.086, 0.8311], ["O", "4e", 0.25, 0.5803, 0.1685], ["O", "8g", -0.0029, 0.0871, 0.3335]], "relaxed_in": "r²SCAN+U (U = 1 eV on Cr)", "starting_structure": "a measured one from the Crystallography Open Database"}, "values": {"has_imaginary_modes": false, "highest_frequency_cm-1": 655, "optical_frequencies_at_gamma_cm-1": [37, 55, 64, 68, 72, 94, 103, 104, 108, 112, 114, 120, 179, 182, 193, 229, 236, 244, 250, 250, 252, 253, 256, 277, 277, 301, 303, 325, 325, 337, 340, 374, 375, 389, 390, 391, 394, 404, 405, 417, 420, 425, 427, 428, 432, 433, 436, 438, 440, 445, 446, 447, 452, 455, 455, 456, 456, 458, 460, 463, 466, 469, 473, 480, 486, 499, 513, 513, 514, 518, 541, 549, 564, 565, 574, 578, 587, 587, 594, 595, 653], "frequencies_at_zone_boundary_cm-1": {"q = (0, 1/2, 0)": [22, 22, 34, 34, 65, 65, 87, 87, 93, 93, 108, 108, 108, 108, 117, 117, 232, 232, 237, 237, 249, 249, 250, 250, 257, 257, 277, 277, 302, 302, 325, 325, 338, 338, 374, 374, 390, 390, 392, 392, 404, 404, 419, 419, 426, 426, 430, 430, 433, 433, 439, 439, 446, 446, 450, 450, 455, 455, 456, 456, 459, 459, 465, 465, 471, 471, 484, 484, 502, 502, 518, 518, 532, 532, 564, 564, 571, 571, 587, 587, 593, 593, 654, 654], "q = (1/2, 0, 1/2)": [52, 52, 57, 57, 108, 108, 108, 108, 115, 115, 120, 120, 194, 194, 197, 197, 209, 209, 216, 216, 223, 223, 224, 224, 227, 227, 229, 229, 306, 306, 307, 307, 318, 318, 319, 319, 403, 403, 407, 407, 416, 416, 418, 418, 424, 424, 425, 425, 432, 432, 434, 434, 451, 451, 454, 454, 460, 460, 463, 463, 474, 474, 478, 478, 489, 489, 497, 497, 504, 504, 521, 521, 523, 523, 553, 553, 592, 592, 596, 596, 600, 600, 623, 623], "q = (1/2, 1/2, 1/2)": [53, 53, 57, 57, 101, 101, 102, 102, 122, 122, 126, 126, 194, 194, 199, 199, 208, 208, 214, 214, 224, 224, 224, 224, 226, 226, 231, 231, 306, 306, 307, 307, 319, 319, 319, 319, 404, 404, 405, 405, 416, 416, 418, 418, 425, 425, 425, 425, 433, 433, 434, 434, 452, 452, 454, 454, 460, 460, 463, 463, 476, 476, 477, 477, 491, 491, 493, 493, 506, 506, 522, 522, 526, 526, 547, 547, 593, 593, 595, 595, 611, 611, 615, 615], "q = (0, 0, 1/2)": [67, 68, 84, 94, 94, 95, 99, 100, 101, 102, 127, 129, 157, 158, 172, 173, 177, 183, 190, 201, 231, 232, 244, 245, 249, 250, 257, 261, 262, 263, 269, 274, 360, 360, 364, 364, 394, 400, 403, 404, 414, 415, 419, 420, 421, 421, 426, 429, 435, 436, 442, 442, 444, 445, 446, 446, 451, 454, 462, 463, 469, 470, 472, 476, 484, 487, 488, 494, 497, 506, 517, 529, 538, 540, 541, 565, 567, 572, 576, 596, 610, 612, 639, 643], "q = (0, 1/2, 1/2)": [67, 67, 87, 87, 89, 89, 99, 99, 114, 114, 123, 123, 158, 158, 172, 172, 181, 181, 195, 195, 232, 232, 244, 244, 249, 249, 259, 259, 262, 262, 271, 271, 360, 360, 364, 364, 398, 398, 401, 401, 414, 414, 420, 420, 421, 421, 428, 428, 436, 436, 442, 442, 444, 444, 446, 446, 452, 452, 465, 465, 467, 467, 474, 474, 486, 486, 490, 490, 504, 504, 520, 520, 540, 540, 553, 553, 566, 566, 589, 589, 619, 619, 634, 634], "q = (1/2, 0, 0)": [69, 69, 73, 73, 76, 76, 97, 97, 100, 100, 131, 131, 161, 161, 162, 162, 177, 177, 193, 193, 219, 219, 220, 220, 259, 259, 260, 260, 317, 317, 317, 317, 363, 363, 364, 364, 398, 398, 401, 401, 405, 405, 408, 408, 429, 429, 429, 429, 430, 430, 431, 431, 444, 444, 447, 447, 456, 456, 463, 463, 481, 481, 482, 482, 494, 494, 499, 499, 510, 510, 516, 516, 535, 535, 560, 560, 569, 569, 596, 596, 606, 606, 627, 627], "q = (1/2, 1/2, 0)": [69, 69, 71, 71, 95, 95, 96, 96, 103, 103, 109, 109, 161, 161, 162, 162, 183, 183, 192, 192, 219, 219, 219, 219, 259, 259, 260, 260, 317, 317, 317, 317, 364, 364, 364, 364, 399, 399, 400, 400, 407, 407, 407, 407, 428, 428, 430, 430, 430, 430, 431, 431, 445, 445, 447, 447, 457, 457, 463, 463, 481, 481, 482, 482, 495, 495, 498, 498, 510, 510, 514, 514, 544, 544, 546, 546, 582, 582, 585, 585, 612, 612, 625, 625]}, "dispersion_cm-1": {"(ζ, 0, 0)": {"ζ = 0": [0, 0, 0, 37, 55, 64, 68, 85, 93, 103, 105, 108, 112, 114, 120, 179, 182, 193, 229, 236, 244, 250, 250, 252, 253, 256, 277, 277, 301, 303, 325, 325, 337, 340, 374, 375, 389, 391, 391, 395, 404, 405, 417, 420, 427, 427, 428, 432, 433, 436, 438, 440, 445, 446, 447, 452, 455, 455, 456, 456, 458, 463, 466, 469, 473, 479, 486, 499, 513, 513, 514, 518, 541, 549, 564, 565, 574, 578, 587, 587, 594, 595, 626, 653], "ζ = 1/4*": [26, 51, 65, 66, 69, 95, 96, 102, 104, 104, 106, 115, 117, 124, 132, 164, 169, 192, 206, 208, 226, 227, 253, 256, 261, 262, 273, 274, 286, 290, 341, 342, 342, 344, 369, 370, 387, 390, 397, 399, 410, 412, 416, 418, 418, 420, 421, 424, 436, 438, 440, 442, 442, 445, 450, 450, 450, 454, 462, 466, 468, 471, 475, 476, 484, 489, 496, 501, 506, 510, 513, 518, 536, 545, 551, 568, 574, 579, 592, 595, 597, 599, 629, 633], "ζ = 1/2": [69, 69, 73, 73, 76, 76, 97, 97, 100, 100, 131, 131, 161, 161, 162, 162, 177, 177, 193, 193, 219, 219, 220, 220, 259, 259, 260, 260, 317, 317, 317, 317, 363, 363, 364, 364, 398, 398, 401, 401, 405, 405, 408, 408, 429, 429, 429, 429, 430, 430, 431, 431, 444, 444, 447, 447, 456, 456, 463, 463, 481, 481, 482, 482, 494, 494, 499, 499, 510, 510, 516, 516, 535, 535, 560, 560, 569, 569, 596, 596, 606, 606, 627, 627]}, "(0, ζ, 0)": {"ζ = 0": [0, 0, 0, 37, 55, 64, 68, 72, 93, 103, 104, 108, 112, 114, 120, 179, 182, 229, 236, 244, 247, 250, 250, 253, 256, 267, 277, 277, 301, 303, 325, 325, 337, 340, 374, 375, 389, 390, 391, 393, 404, 405, 418, 420, 425, 427, 428, 432, 433, 436, 438, 440, 445, 446, 448, 452, 455, 455, 456, 456, 458, 460, 463, 466, 469, 473, 480, 486, 499, 513, 514, 515, 522, 541, 564, 564, 571, 574, 578, 587, 594, 595, 644, 653], "ζ = 1/4*": [11, 17, 32, 49, 51, 59, 70, 78, 92, 102, 105, 107, 111, 115, 119, 141, 214, 230, 235, 245, 247, 250, 250, 252, 256, 263, 277, 277, 301, 302, 325, 325, 338, 339, 374, 375, 390, 390, 392, 393, 404, 405, 418, 420, 425, 426, 428, 431, 433, 434, 438, 440, 445, 446, 449, 451, 454, 456, 456, 456, 459, 460, 464, 466, 470, 472, 481, 485, 500, 507, 514, 520, 524, 538, 564, 564, 571, 572, 582, 587, 593, 594, 648, 654], "ζ = 1/2": [22, 22, 34, 34, 65, 65, 87, 87, 93, 93, 108, 108, 108, 108, 117, 117, 232, 232, 237, 237, 249, 249, 250, 250, 257, 257, 277, 277, 302, 302, 325, 325, 338, 338, 374, 374, 390, 390, 392, 392, 404, 404, 419, 419, 426, 426, 430, 430, 433, 433, 439, 439, 446, 446, 450, 450, 455, 455, 456, 456, 459, 459, 465, 465, 471, 471, 484, 484, 502, 502, 518, 518, 532, 532, 564, 564, 571, 571, 587, 587, 593, 593, 654, 654]}, "(0, 0, ζ)": {"ζ = 0": [0, 0, 0, 37, 55, 64, 68, 72, 98, 104, 108, 108, 112, 114, 120, 179, 182, 193, 229, 236, 244, 250, 250, 252, 253, 256, 277, 277, 301, 303, 325, 325, 337, 340, 374, 376, 389, 390, 391, 393, 404, 405, 417, 420, 425, 427, 428, 432, 433, 438, 440, 445, 446, 447, 450, 455, 455, 456, 456, 458, 460, 462, 463, 469, 471, 480, 486, 499, 512, 513, 513, 514, 518, 549, 564, 565, 573, 578, 587, 587, 594, 595, 646, 653], "ζ = 1/4*": [40, 51, 61, 77, 82, 92, 96, 98, 101, 106, 111, 116, 119, 134, 155, 166, 170, 188, 222, 223, 227, 230, 239, 244, 252, 252, 255, 260, 272, 272, 336, 340, 347, 347, 358, 359, 394, 396, 398, 403, 403, 409, 418, 419, 425, 426, 432, 433, 436, 438, 438, 442, 443, 446, 447, 450, 453, 454, 456, 461, 472, 473, 475, 478, 479, 483, 484, 492, 495, 506, 512, 518, 523, 545, 560, 566, 567, 582, 588, 596, 600, 616, 624, 647], "ζ = 1/2": [67, 68, 84, 94, 94, 95, 99, 100, 101, 102, 127, 129, 157, 158, 172, 173, 177, 183, 190, 201, 231, 232, 244, 245, 249, 250, 257, 261, 262, 263, 269, 274, 360, 360, 364, 364, 394, 400, 403, 404, 414, 415, 419, 420, 421, 421, 426, 429, 435, 436, 442, 442, 444, 445, 446, 446, 451, 454, 462, 463, 469, 470, 472, 476, 484, 487, 488, 494, 497, 506, 517, 529, 538, 540, 541, 565, 567, 572, 576, 596, 610, 612, 639, 643]}}, "density_of_states": {"bin_width_cm-1": 40, "percent_of_modes": [0, 5, 8, 3, 5, 6, 7, 3, 4, 4, 16, 14, 9, 5, 6, 4, 0]}, "mean_frequency_cm-1": 360, "mean_frequency_by_element_cm-1": {"Ba": 106, "Cr": 313, "O": 448}, "debye_temperature_of_the_mean_frequency_K": 691, "widest_gap_cm-1": 11, "branch_groups": [{"branches": 36, "range_cm-1": [0, 376], "kinetic_energy_percent": {"Cr": 47, "Ba": 33, "O": 19}}, {"branches": 48, "range_cm-1": [387, 655], "kinetic_energy_percent": {"O": 85, "Cr": 14}}], "zero_point_energy_meV_per_atom": 67.0, "vibrational_free_energy_meV_per_atom": {"50 K": 67, "100 K": 65, "200 K": 57, "298 K": 42, "600 K": -42, "1000 K": -207}, "vibrational_entropy_J_per_K_mol_atoms": {"50 K": 1.4, "100 K": 4.4, "200 K": 11.7, "298 K": 18.4, "600 K": 33.4, "1000 K": 45.6}, "isochoric_heat_capacity_J_per_K_mol_atoms": {"50 K": 2.7, "100 K": 6.7, "200 K": 14.6, "298 K": 19.0, "600 K": 23.2, "1000 K": 24.3}, "isochoric_specific_heat_at_298_K_J_per_g_K": 0.436, "mean_on_site_force_constant_N_per_m": {"Ba": 113, "Cr": 350, "O": 201}, "rms_displacement_along_one_axis_at_298_K_Å": {"Ba": 0.087, "Cr": 0.061, "O": 0.073}, "rms_displacement_along_one_axis_at_0_K_Å": {"Ba": 0.037, "Cr": 0.036, "O": 0.052}, "rms_displacement_by_axis_at_298_K_Å": {"Ba": {"a": 0.099, "b": 0.07, "c": 0.091}, "Cr": {"a": 0.06, "b": 0.066, "c": 0.056}, "O": {"a": 0.073, "b": 0.076, "c": 0.069}}}, "ground_state": {"method": "r²SCAN+U", "program": "dft", "energy_above_hull_meV_per_atom": 0, "magnetic_order": "antiferromagnetic"}, "notes_on_the_results": {"notes": ["The optical frequencies at Γ are without the shift of the longitudinal modes, which takes none above the highest.", "The zone's boundary is listed only where a wave doubles the cell. The softest mode there has 40% of its kinetic energy on Cr, 36% on Ba and 24% on O, and moves the atoms mostly along a.", "The forces are those of its calculated antiferromagnetic order at 0 K.", "The remaining notes are on the crystal's structure and ground state.", "In its magnetic order, a distortion shifts atoms by up to 0.05 Å, which is averaged out in the structure that is given."]}, "run_times": {"this_property": ["r²SCAN+U single point, 196 runs (spin-polarised): from 31 s (28 atoms, 64 k-points) to 3.4 min (56 atoms, 32 k-points) on 16 vCPUs, summing to 5.1 h.", "PBEsol+U single point (28 atoms, 24 k-points, spin-polarised): 34 s on 4 vCPUs (AMD EPYC).", "PBEsol+U single point (28 atoms, 120 k-points, spin-polarised): 38 s on 16 vCPUs (AMD EPYC).", "PBEsol+U relaxation (28 atoms, 24 k-points, spin-polarised, 6 steps): 24 s on 16 vCPUs (AMD EPYC).", "PBEsol+U single point with band energies, 2 runs (28 atoms, 120 k-points, spin-polarised): 48 s (bands at 25 k-points) and 89 s (bands at 77 k-points) on 16 vCPUs (AMD EPYC).", "PBEsol+U DFPT permittivity and Born charges with their ground state (28 atoms, 48 k-points, 192-point k-mesh for the field's response in a reduced basis, spin-polarised): 11 min on 16 vCPUs (AMD EPYC).", "phonopy, phonon spectrum and thermal properties from given force constants (28 atoms): 5 s on 4 vCPUs (AMD EPYC).", "phonopy, phonon density of states from given force constants (28 atoms): 3 s on 4 vCPUs (AMD EPYC).", "phonopy, phonon dispersion from given force constants (28 atoms): 1 s on 4 vCPUs (AMD EPYC).", "Together these used 86 vCPU-hours."]}}